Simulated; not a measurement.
{"formula": "Mn2GeS4", "space_group": "Pnma", "property": "band gap and magnetic moments under pressure", "method": {"name": "r²SCAN, from cells of slightly less and more volume with the shape and atoms relaxed, at 0 K", "program": "dft", "known_error": "In our tests of r²SCAN on nine mostly stiff crystals without moments, the gap's dE/d ln V was on average 1.0 eV from the measured one and its dE/dP 7 meV per GPa, though a soft crystal's error per GPa can be many times that, and those tests say nothing of a magnet's slopes."}, "notes": ["The remaining notes are on the crystal's structure and ground state.", "r²SCAN can choose the wrong magnetic order, or give one to a crystal that really has none."], "caution": "The crystal's structure or ground state is in some doubt; see the notes after the results.", "structure": {"cell": {"a": 12.717, "b": 7.403, "c": 6.021}, "sites": [["Mn", "4a", 0, 0, 0], ["Mn", "4c", 0.2713, 0.25, -0.0067], ["Ge", "4c", 0.0895, 0.25, 0.4146], ["S", "4c", 0.0927, 0.25, 0.7789], ["S", "4c", 0.4298, 0.25, 0.2426], ["S", "8d", 0.1677, 0.0157, 0.2495]], "relaxed_in": "r²SCAN", "starting_structure": "a measured one from the Crystallography Open Database"}, "values": {"gap_slope_with_pressure_meV_per_GPa": -49.6, "gap_slope_with_log_volume_eV": 2.92, "least_direct_gap_slope_with_log_volume_eV": 3.1, "log_moment_slope_with_log_volume": 0.18, "hydrostatic_bulk_modulus_GPa": 59.0}, "ground_state": {"method": "r²SCAN", "program": "dft", "energy_above_hull_meV_per_atom": 0, "band_gap_eV": 1.12, "magnetic_order": "antiferromagnetic"}, "notes_on_the_results": {"notes": ["With 2% less and more volume (steps of 0.02 in ln V), and the shape and atoms relaxed, in the same magnetic order, the pressure changes by +1.22 and −1.13 GPa, which is a bulk modulus of 59.0 GPa. Each 1% of volume changes a by 0.39%, b by 0.39% and c by 0.22%.", "The r²SCAN gap changes by −59 meV when squeezed and by +58 meV when stretched, so dE/d ln V is 2.92 eV and dE/dP is −49.6 meV per GPa.", "The least direct gap changes by −64 meV when squeezed and by +60 meV when stretched, so its dE/d ln V is 3.10 eV and its dE/dP is −52.6 meV per GPa.", "The integral of the spin density's size, which is 1.37 μB per atom, changes by −0.37% when squeezed and by +0.34% when stretched, so d ln m/d ln V is 0.18.", "The remaining notes are on the crystal's structure and ground state.", "The crystal's relaxation moved far from the starting structure.", "An atom of Mn has a shortest bond of 2.51 Å, against 2.28 in the starting structure. So it may have ended in a higher spin state than the real crystal's, and then the structure, moments and gap aren't the real one's.", "Without a U, the gap in r²SCAN of a compound with moments on an open d shell can be several times too narrow."]}, "run_times": {"this_property": ["r²SCAN relaxation in a fixed cell, 6 runs (28 atoms, 90 k-points, spin-polarised): from 41 s (1 step) to 86 s (4 steps) on 16 vCPUs (AMD EPYC), summing to 5.9 min.", "r²SCAN single point with band energies, 3 runs (28 atoms, 90 k-points, bands at 39 k-points, spin-polarised): 40 to 50 s each on 16 vCPUs (AMD EPYC), summing to 2.2 min.", "Together these used 2.2 vCPU-hours."]}}